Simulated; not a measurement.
{"formula": "Y3BiSe2", "space_group": "P-3m1", "property": "orbital make-up of the electronic states", "method": {"name": "r²SCAN+rVV10, with Löwdin's projections of the states", "program": "our DFT code", "known_error": "In our tests on 61 crystals, our DFT code and VASP agreed within 0.05 eV on a centre and 1 point on a share nine times in ten, but another choice of orbitals often changes a share by 10 to 60% of itself, and typically moves a centre by 0.1 eV, or by 0.3 for an early metal's d and 0.7 for a metal's p."}, "notes": ["Our DFT code projects the states on free atoms' orbitals, made orthogonal by Löwdin's method, and our own script averages over energy, so counts and shares are approximate.", "A shell's centre is the mean energy of the middle 80% of its filled states, over all its element's atoms, and its marks are the means around their 10% and 90% points. Its count includes its share of the bonds, so a formally empty shell has one too.", "Energies are from the Fermi level, and states are counted down to −17 eV. A shell may have gaps between its marks, so its centre is a mean and needn't be a level. Weight in a distant band can pull a mark far out, and the centre too.", "Densities of states are of both spins, and are converged to about 5%, except beside narrow peaks and in dips. Those at the Fermi level are averaged over about 0.1 eV, so beside a steep edge they take in its tail.", "The rest of the states lies in shells that aren't named, such as most elements' outer s, or in no orbital, as between the atoms. Most metals' empty p shells aren't projected on, so their neighbours' counts and shares take in part of that weight.", "The d shell of Y is wide enough to take in part of the neighbours' states, so its weight in the filled states and at the Fermi level can be too high.", "These states are calculated without spin–orbit coupling, which would split Bi 6p and Se 4p."], "structure": {"cell": {"a": 4.205, "c": 10.174}, "sites": [["Y", "1a", 0, 0, 0], ["Y", "2d", "1/3", "2/3", 0.3136], ["Bi", "1b", 0, 0, 0.5], ["Se", "2d", "1/3", "2/3", 0.8429]], "relaxed_in": "r²SCAN+rVV10", "starting_structure": "a calculated one from the Open Quantum Materials Database"}, "values": {"filled_shells": {"Y 4d": {"electrons_per_atom": 2.1, "centre_eV": null, "lower_mark_eV": null, "upper_mark_eV": -0.4}, "Bi 6s": {"electrons_per_atom": 1.6, "centre_eV": -11.45, "lower_mark_eV": -11.8, "upper_mark_eV": -10.8}, "Bi 6p": {"electrons_per_atom": 3.8, "centre_eV": -2.84, "lower_mark_eV": -4.3, "upper_mark_eV": -1.6}, "Se 4p": {"electrons_per_atom": 4.6, "centre_eV": -5.25, "lower_mark_eV": -6.2, "upper_mark_eV": -4.2}}, "states_at_the_fermi_level_per_eV_per_atom": 0.39, "mean_states_per_eV_per_atom_in_ranges_from_the_fermi_level": {"−1.5 to 0 eV": 0.26, "−0.3 to 0 eV": 0.32, "0 to 0.3 eV": 0.5, "0 to 1.5 eV": 0.65}, "shares_at_the_fermi_level_percent": {"Y 4d": 83, "Se 4p": 5, "Bi 6p": 4, "the rest": 8}, "states_at_the_fermi_level_per_eV_per_atom_of_its_element": {"Y 4d": 0.64, "Bi 6s": 0.005, "Bi 6p": 0.089, "Se 4p": 0.061}}, "ground_state": {"method": "r²SCAN+rVV10", "program": "our DFT code", "energy_above_hull_meV_per_atom": 22, "magnetic_order": "none"}, "notes_on_the_results": {"notes": ["Part of Y 4d lies far down, among the s bands, which pull its lower mark down to −10.0 eV, and can pull its centre too, which comes out at −3.50 eV, so neither is given as a value.", "Within 1.5 eV of the Fermi level the density of states, per eV and atom and averaged over about 0.1 eV, is highest (0.96) at the upper end of that range. Within 1.5 eV of the Fermi level it is lowest (0.21) at −1.10 eV."]}, "run_times": {"this_property": ["Our DFT code, r²SCAN+rVV10 single point with density of states (6 atoms, 400 k-points, 2,268-point k-mesh for the density of states): 14 s on 16 vCPUs (AMD EPYC)."]}}